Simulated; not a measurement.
{"formula": "HfSnO4", "space_group": "I-4m2", "property": "lattice thermal conductivity", "of": {"temperature_K": 300}, "method": {"name": "the phonons' Boltzmann equation with three-phonon, four-phonon and isotope scattering, and wave-like tunnelling between branches, on forces from r²SCAN", "program": "The DFT code, phono3py 4.13 and FourPhonon 1.3, with our own scripts for the force constants", "known_error": "In our test of r²SCAN near 300 K on 44 crystals that are bonded in three dimensions, it lay typically 13% above single crystals' measured values and 50% above polycrystals', and one in ten was off by a factor of 2."}, "notes": ["The crystal is taken as perfectly ordered, and any mixing of its elements on one kind of site, as in a solid solution, would usually lower the conductivity, and greatly if their masses differ widely.", "The conductivity is a mean over directions, for the perfect lattice as it is at 0 K, whether or not that survives to this temperature.", "The force constants were fitted to the forces in 156 randomly displaced supercells, with Born charges found by perturbation theory with r²SCAN.", "The strongest bonds set the cubic forces' share, which says little of a loosely held atom.", "The carriers' medians are weighted by the heat that each mode carries, and that of the free path needn't be the product of the other two. These medians follow whichever modes still carry the heat, so more scattering can raise them.", "The carriers' speed along a direction is only its part that way, and the figures that name no direction are of the mean.", "Branches are counted from the lowest at each wavevector.", "The phonons' mesh has 2,250 wavevectors, and a listed mode's share of the heat is that of all its equivalent wavevectors together. The modes nearest Γ also stand for the longer waves that the mesh misses, so their shares, and those of the lowest frequencies, depend on the mesh.", "Tunnelling between branches is in the conductivity, and is left out of the shares of the heat and of the medians.", "The grains' walls are taken to scatter every phonon. The values by axis within one grain have the bulk crystal's tunnelling.", "An element's sites are numbered in the order in which the structure lists them.", "Wavevectors q are in the reciprocal axes of the conventional cell.", "The values leave out spin–orbit coupling.", "The remaining notes are on the crystal's structure and ground state.", "The gap in r²SCAN is typically 20 to 30% too narrow, by our tests."], "structure": {"cell": {"a": 3.962, "c": 10.615}, "sites": [["Hf", "2a", 0, 0, 0], ["Sn", "2c", 0, 0.5, 0.25], ["O", "4e", 0, 0, 0.202], ["O", "4f", 0, 0.5, 0.0521]], "relaxed_in": "r²SCAN", "starting_structure": "a calculated one from the Alexandria database"}, "values": {"conductivity_W_per_m_K": 21, "conductivity_by_axis_W_per_m_K": {"a": 25, "b": 25, "c": 12}, "isotopically_pure_conductivity_W_per_m_K": 21, "conductivity_in_100_nm_grains_W_per_m_K": 13, "conductivity_by_axis_within_one_100_nm_grain_W_per_m_K": {"a": 16, "b": 16, "c": 6.5}, "frequency_below_which_heat_is_carried_in_100_nm_grains_cm-1": {"50%": 102, "90%": 272}, "percent_of_heat_by_the_lowest_three_branches_in_100_nm_grains": 66, "lattice_thermal_diffusivity_mm2_per_s": 9.2, "isochoric_heat_capacity_MJ_per_m3_K": 2.26, "heat_carriers": {"median_free_path_nm": 52, "median_speed_km_per_s": 2.9, "median_lifetime_ps": 16, "percent_of_heat_capacity_that_carries_half_the_heat": 3.4}, "heat_carriers_along_the_best_direction": {"median_speed_km_per_s": 2.3, "median_lifetime_ps": 15, "percent_of_heat_capacity_that_carries_half_the_heat": 2.3}, "heat_carriers_along_the_worst_direction": {"median_speed_km_per_s": 2.0, "median_lifetime_ps": 26, "percent_of_heat_capacity_that_carries_half_the_heat": 0.56}, "frequency_below_which_heat_is_carried_cm-1": {"50%": 78, "90%": 225}, "percent_of_heat_by_frequency_cm-1": {"0 to 50": 28, "50 to 100": 37, "100 to 150": 14, "150 to 200": 8, "200 to 250": 6, "250 to 300": 2, "300 to 350": 1, "over 350": 4}, "percent_of_heat_by_branch": {"1": 33, "2": 27, "3": 19, "4": 4, "5": 4, "6": 3, "7 to 18": 10}, "modes_that_carry_the_most_heat": [{"branch": 2, "at": "q = (1/15, 0, 0)", "equivalent_wavevectors": 4, "frequency_cm-1": 13, "speed_km_per_s": 2.3, "lifetime_ps": 580, "percent_of_heat": 2.2}, {"branch": 3, "at": "q = (0, 0, 1/5)", "equivalent_wavevectors": 2, "frequency_cm-1": 36, "speed_km_per_s": 5.7, "lifetime_ps": 130, "percent_of_heat": 1.9}, {"branch": 1, "at": "q = (1/15, 0, 1/5)", "equivalent_wavevectors": 8, "frequency_cm-1": 19, "speed_km_per_s": 2.3, "lifetime_ps": 230, "percent_of_heat": 1.6}, {"branch": 2, "at": "q = (1/15, 0, 1/5)", "equivalent_wavevectors": 8, "frequency_cm-1": 26, "speed_km_per_s": 3.1, "lifetime_ps": 110, "percent_of_heat": 1.5}, {"branch": 1, "at": "q = (1/15, 0, 0)", "equivalent_wavevectors": 4, "frequency_cm-1": 12, "speed_km_per_s": 2.4, "lifetime_ps": 330, "percent_of_heat": 1.4}, {"branch": 3, "at": "q = (1/15, 0, 1/5)", "equivalent_wavevectors": 8, "frequency_cm-1": 48, "speed_km_per_s": 5.7, "lifetime_ps": 31, "percent_of_heat": 1.4}, {"branch": 3, "at": "q = (1/15, 0, 0)", "equivalent_wavevectors": 4, "frequency_cm-1": 38, "speed_km_per_s": 6.6, "lifetime_ps": 35, "percent_of_heat": 1.1}, {"branch": 1, "at": "q = (1/15, 1/15, 1/5)", "equivalent_wavevectors": 8, "frequency_cm-1": 27, "speed_km_per_s": 2.8, "lifetime_ps": 100, "percent_of_heat": 1.0}], "heat_capacity_weighted_anharmonic_linewidth_percent_of_frequency": 1.0, "cubic_forces_at_classical_thermal_displacements_percent_of_harmonic": 13, "four_phonon_percent_of_heat_carrying_phonons_scattering": 5, "tunnelling_percent_of_conductivity": 1}, "ground_state": {"method": "r²SCAN", "program": "dft", "energy_above_hull_meV_per_atom": 75, "magnetic_order": "none"}, "notes_on_the_results": {"notes": ["The conductivity would be 6% higher without four-phonon scattering, and 1% lower in the relaxation-time approximation.", "Our own correction for the longest sound waves, which phono3py's mesh samples poorly, gives 7% of the conductivity.", "By the fitted force constants, the lowest optical mode at Γ is 131 cm⁻¹, moving the atoms mostly perpendicular to c, with 47% of its kinetic energy on Sn, 38% on Hf and 15% on O (11% on O1); and the lowest mode of the waves that double the cell, at the zone-boundary point q = (0, 0, 1), is 40 cm⁻¹, moving the atoms mostly perpendicular to c, with 52% of its kinetic energy on Hf, 32% on Sn and 16% on O. Under 40 cm⁻¹ the fit can be off by tens of cm⁻¹, and can hide a weak instability.", "A separate calculation of its harmonic spectrum, by frozen waves, found no imaginary mode at its own wavevectors.", "The remaining notes are on the crystal's structure and ground state.", "Another structure of this formula, one from Alexandria in space group I4_1md, lies 26 meV per atom below the crystal."]}, "run_times": {"this_property": ["Drawing of randomly displaced supercells: 1 s on 4 vCPUs (AMD EPYC).", "r²SCAN single point, 160 runs: from 7 s (18 atoms, 12 k-points) to 21 s (30 atoms, 12 k-points) on 4 vCPUs (AMD EPYC), summing to 32 min.", "r²SCAN DFPT permittivity and Born charges with their ground state (6 atoms, 128 k-points, further k-points of its own for the field's response): 11 s on 4 vCPUs (AMD EPYC).", "phono3py and FourPhonon, phonon Boltzmann transport with three-phonon scattering and randomly sampled four-phonon processes, after a fit of force constants to given forces (6 atoms, 2,250 three-phonon q-points): 3.8 min on 16 vCPUs (AMD EPYC).", "Together these used 3.1 vCPU-hours."]}}